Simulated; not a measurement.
{"formula": "Rb6Si10O23", "space_group": "Amm2", "property": "surface energy and band edges", "of": {"face": "(1 1 1)", "terminations": ["SiO, with O at 0.17 Å and RbO2 at 0.49 Å beneath it as cut", "Si, with O at 0.36 Å beneath it as cut"]}, "method": {"name": "r²SCAN on a slab", "program": "dft"}, "notes": ["The cut breaks 13.8 Rb–O (3.08 to 3.69 Å) and 4.6 Si–O (1.61 to 1.66 Å) bonds per nm², for the two new faces together.", "The slab's two sides differ, so its energy and stress are their means, and any pair of numbers is in the order of the terminations.", "The slab is bare and stoichiometric. A learned potential (PET-OMat) chose its cut.", "The remaining notes are on the crystal's structure and ground state.", "The gap in r²SCAN is typically 20 to 30% too narrow, by our tests."], "caution": "Some of these results are doubtful; see the notes after them.", "values": {"mean_surface_energy_J_per_m2": null, "ionisation_energy_eV": null, "electron_affinity_eV": null}, "structure": {"cell": {"a": 8.122, "b": 16.454, "c": 9.348}, "sites": [["Rb", "2a", 0, 0, 0.0034], ["Rb", "2b", 0.5, 0, 0], ["Rb", "4d", 0, 0.121, 0.6343], ["Rb", "4e", 0.5, 0.1195, 0.6353], ["Si", "4c", 0.2001, 0, 0.3566], ["Si", "8f", 0.1898, 0.204, 0.9429], ["Si", "8f", 0.3117, 0.1697, 0.238], ["O", "2a", 0, 0, 0.3388], ["O", "4c", 0.2589, 0, 0.5161], ["O", "4d", 0, 0.2304, 0.9049], ["O", "4e", 0.5, 0.1743, 0.1809], ["O", "8f", 0.1993, 0.2138, 0.119], ["O", "8f", 0.2434, 0.1196, 0.8805], ["O", "8f", 0.2625, 0.0758, 0.2554], ["O", "8f", 0.2981, 0.2165, 0.3891]], "relaxed_in": "r²SCAN", "starting_structure": "a calculated one from the Materials Project", "slab": {"atoms": 117, "thickness_A": 17.2, "surface_cell": {"a": 9.46, "b": 12.38, "gamma": 68.1}}}, "ground_state": {"method": "r²SCAN", "program": "dft", "energy_above_hull_meV_per_atom": 7, "magnetic_order": "none"}, "notes_on_the_results": {"notes": ["As cut, the slab has an electric field inside, from a polar cut or from charge that passes between its sides, and it wasn't relaxed. Another termination of this face needn't have one. Such a field tilts a slab's levels, and makes its energy depend on its thickness. So its figures are unreliable, and none is given as a value.", "The remaining notes are on the crystal's structure and ground state.", "Another structure of this formula, a measured one (COD 1528018) in space group Amm2 too but with its atoms arranged differently, lies 6 meV per atom below the crystal."], "on_the_method": {"known_error": "None applies, since it gives no value."}}, "run_times": {"this_property": ["The learned potential PET-OMat, first guess at the structure, which DFT may not use (39 atoms): 10 s on 4 vCPUs (AMD EPYC).", "The learned potential PET-OMat, screening and relaxations of candidate slabs, 6 runs: from 2.7 min (at most 128 atoms, 1 face) to 34 min (at most 128 atoms, 12 faces) on 16 vCPUs, summing to 66 min.", "r²SCAN single point, 21 runs: from 35 s (78 atoms, 9 k-points, cell with vacuum) to 6.8 min (117 atoms, 30 k-points, cell with vacuum) on 16 vCPUs, summing to 57 min.", "r²SCAN single point, 5 runs (39 atoms): from 24 s (3×3×3 k-mesh) to 55 s (30 k-points) on 4 vCPUs (AMD EPYC), summing to 3.0 min.", "r²SCAN relaxation in a fixed cell (78 atoms, 4 k-points, cell with vacuum, 28 steps): 1.9 min on 16 vCPUs (AMD EPYC).", "r²SCAN single point with band energies, 2 runs (39 atoms, bands at 1 k-point): 15 s (8 k-points) and 28 s (3×3×3 k-mesh) on 4 vCPUs (AMD EPYC).", "HSE06 single point (39 atoms, 8 k-points): 20 s on 16 vCPUs (AMD EPYC).", "Together these used 34 vCPU-hours.", "These runs were for 10 cuts of its faces together."]}}